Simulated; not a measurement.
{"formula": "Nd2US5", "space_group": "Pnma", "property": "Bader charges", "method": {"name": "r²SCAN, with Bader's analysis of the density", "program": "our DFT code", "known_error": "In our tests on ten compounds of lanthanides with 4f in the core, our DFT code's charge on the lanthanide was 0.03 to 0.08 e higher than VASP's, and no other element's differed by more."}, "notes": ["Sites are numbered by element in the order of the structure's list, and are given only where an element's atoms differ by 0.05 e or more.", "A Bader charge is not an oxidation state: in a salt it's usually smaller, and in an alloy it also counts how the atoms share the space.", "Our own script averages the atoms' charges, and gives any maximum of the density on a bond between two like atoms of a non-metal or metalloid to those atoms.", "The values leave out spin–orbit coupling.", "The remaining notes are on the crystal's structure and ground state.", "Nd is calculated as trivalent, with its 4f electrons held in the core, so their moment and levels are left out. Its PAW file is pslibrary's, regenerated with an added f projector that was set by agreement with VASP.", "A partly filled 5f shell has several states in r²SCAN, and a calculation can end in one that is up to 0.1 eV per atom above the lowest, with another gap and another ranking of the magnetic orders.", "The ground state's moments on uranium are the spins alone, without the orbital moments that spin–orbit coupling brings. The real moments on uranium, and their order, may be quite different, or they may vanish.", "r²SCAN puts the filled 5f levels of uranium too high and the empty ones too low, so the real gap may be much wider than r²SCAN's.", "The ground state's band edges weren't searched for again with spin–orbit coupling, so its gap with that may be too wide. The ground state's two gaps alone don't show whether spin–orbit coupling has inverted the bands.", "With spin–orbit coupling a gap in r²SCAN is usually too narrow, unless the bands are inverted, so it needn't be nearer the real one than the gap without.", "The ground state's values with spin–orbit coupling are our DFT code's without it, plus the changes that VASP finds in r²SCAN, since our DFT code can't add it with our PAW files that hold 4f electrons in the core.", "r²SCAN can choose the wrong magnetic order, or give one to a crystal that really has none."], "caution": "The crystal's structure or ground state is in some doubt; see the notes after the results.", "structure": {"cell": {"a": 11.917, "b": 8.148, "c": 7.543}, "sites": [["Nd", "8d", 0.177, 0, 0.0215], ["U", "4c", 0.0102, 0.25, 0.5726], ["S", "4c", 0.0009, 0.25, 0.9561], ["S", "4c", 0.1856, 0.25, 0.3297], ["S", "4c", 0.2861, 0.25, 0.8026], ["S", "8d", 0.0959, 0.5411, 0.661]], "relaxed_in": "r²SCAN", "starting_structure": "a calculated one from the Materials Project"}, "values": {"mean_charges_e": {"Nd": 1.97, "U": 2.14, "S": -1.21}, "charges_of_unlike_sites_e": {"S1": -1.26, "S2": -1.25, "S3": -1.27, "S4": -1.15}, "mean_basin_volumes_Å3": {"Nd": 18.7, "U": 18.8, "S": 25.4}}, "ground_state": {"method": "r²SCAN", "program": "our DFT code", "energy_above_hull_meV_per_atom": 0, "magnetic_order_without_4f_moments": "ferromagnetic", "kind_of_order_is_decided_in_this_method": false}, "notes_on_the_results": {"notes": ["The remaining notes are on the crystal's structure and ground state.", "The magnetic order is undecided, since the lowest states are too close to rank with confidence.", "The gap depends on the order: in r²SCAN and on the same k-points, another state, with opposed spins and no net moment, has a gap that is 0.10 eV wider."]}, "run_times": {"this_property": ["Our DFT code, r²SCAN single point with Bader charges (32 atoms, 72 k-points, spin-polarised): 2.2 min on 16 vCPUs (AMD EPYC)."]}}